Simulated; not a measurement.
{"formula": "Sc6Pt2C", "space_group": "P2_1/c", "property": "plasma frequency and Fermi velocity", "method": {"name": "r²SCAN", "program": "The DFT code and BoltzTraP2 26.3.1", "known_error": "In our tests on 28 metals, its plasma frequencies missed the measured ones by 13% in the median and were mostly too high, most of all in the magnets Fe and FeSn, at 1.7 and 2.6 times the measured."}, "notes": ["BoltzTraP2 interpolated the bands from 440 irreducible k-points. The sums over the Fermi surface are at 300 K, without spin–orbit coupling. The plasma frequency is Drude's, unscreened. All electrons are taken to have one mean free path λ, which isn't calculated. Correlations that make electrons heavier are left out."], "structure": {"cell": {"a": 6.2, "b": 6.451, "c": 10.672, "beta": 125.07}, "sites": [["Sc", "4e", 0.1579, 0.0255, 0.2462], ["Sc", "4e", 0.2378, 0.7068, 0.0483], ["Sc", "4e", 0.3425, 0.1888, 0.0459], ["Pt", "4e", 0.2691, 0.0642, 0.7521], ["C", "2a", 0, 0, 0]], "relaxed_in": "r²SCAN", "starting_structure": "a calculated one from the Alexandria database"}, "values": {"plasma_frequency_eV": 1.7, "rms_fermi_velocity_1e5_m_per_s": 1.58, "resistivity_times_mean_free_path_1e-16_ohm_m2": 29.1, "lowest_plasma_frequency_eV": 1.38, "highest_plasma_frequency_eV": 1.89, "resistivity_times_mean_free_path_along_best_axis_1e-16_ohm_m2": 23.6, "resistivity_times_mean_free_path_along_worst_axis_1e-16_ohm_m2": 44.4}, "ground_state": {"method": "r²SCAN", "program": "dft", "energy_above_hull_meV_per_atom": 23, "magnetic_order": "none"}, "notes_on_the_results": {"notes": ["The plasma frequency is 1.89 eV along b, 1.80 at 2° from the normal to the ab plane and 1.38 at 2° from a, with a root mean square of 1.70. On their own k-mesh, these sums have 0.87 states per eV and atom at the Fermi level.", "The resistivity times λ is 23.6 × 10⁻¹⁶ Ω m² along b, 26.1 at 2° from the normal to the ab plane and 44.4 at 2° from a, with a harmonic mean of 29.1."]}, "run_times": {"this_property": ["r²SCAN single point with band energies, 5 runs (18 atoms, 140 k-points): from 23 s (bands at 67 k-points) to 93 s (bands at 440 k-points) on 16 vCPUs (Intel Xeon), summing to 5.2 min.", "BoltzTraP2, band interpolation and Boltzmann transport, 3 runs (18 atoms, 9 bands): from 2 s (67 irreducible k-points) to 3 s (440 irreducible k-points) on 4 vCPUs (AMD EPYC), summing to 8 s.", "Together these used 83 vCPU-minutes."]}}